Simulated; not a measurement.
{"formula": "Sb2Se3", "space_group": "C2/m", "property": "infrared spectrum", "method": {"name": "r²SCAN+rVV10, from the harmonic vibrations at Γ and the Born charges, with the response to a field in r²SCAN", "program": "dft", "known_error": "In our tests of r²SCAN on 200 measured infrared and Raman lines of 41 crystals, half of the frequencies were within 1.6% and nine in ten within 7%, soft ones worst, but no intensity was compared with a measurement."}, "notes": ["By symmetry, the optical modes are 10Ag + 5Bg, seen in Raman spectra alone; and 4Au + 8Bu, seen in infrared spectra alone.", "Only a few kinds of bond are examined in naming a mode's motion, so it may also stretch others.", "The lines are at their harmonic, transverse frequencies. Stability away from Γ wasn't calculated. Intensities are areas, averaged over directions and for a mole of the formula as it's written. A relative one has the largest as 100, and is null where symmetry forbids the line. Brackets give the direction of the field that is absorbed. Only the main shares of the kinetic energy are given.", "The values leave out spin–orbit coupling.", "The remaining notes are on the crystal's structure and ground state.", "Without spin–orbit coupling, a narrow gap in r²SCAN+rVV10 of a compound of Sb, Te, Hg or Tl can be too wide as well as too narrow."], "caution": "The crystal's structure or ground state is in some doubt; see the notes after the results.", "structure": {"cell": {"a": 14.096, "b": 4, "c": 9.913, "beta": 96.68}, "sites": [["Sb", "4i", 0.1142, 0, 0.4524], ["Sb", "4i", 0.3044, 0, 0.8632], ["Se", "4i", 0.1245, 0, 0.9616], ["Se", "4i", 0.2761, 0, 0.3452], ["Se", "4i", 0.4689, 0, 0.7088]], "relaxed_in": "r²SCAN+rVV10", "starting_structure": "a guess, made by putting other elements into another crystal's structure, and relaxing or resizing it with learned potentials"}, "values": {"infrared_active_lines": 12, "strongest_line_cm-1": 86, "its_intensity_km_per_mol": 1340, "total_intensity_km_per_mol": 2864, "highest_polar_longitudinal_frequency_cm-1": 211, "lines": [{"frequency_cm-1": 42, "symmetry": "Bu (⊥ b)", "relative_intensity": 14, "raman_active": false, "kinetic_energy": "Sb 65%, Se 35%"}, {"frequency_cm-1": 46, "symmetry": "Bg", "relative_intensity": null, "raman_active": true, "kinetic_energy": "Sb 83%, Se 17%"}, {"frequency_cm-1": 47, "symmetry": "Ag", "relative_intensity": null, "raman_active": true, "kinetic_energy": "Sb 63%, Se 37%"}, {"frequency_cm-1": 54, "symmetry": "Ag", "relative_intensity": null, "raman_active": true, "kinetic_energy": "Se 65%, Sb 35%"}, {"frequency_cm-1": 56, "symmetry": "Au (∥ b)", "relative_intensity": 2, "raman_active": false, "kinetic_energy": "Sb 74%, Se 26%"}, {"frequency_cm-1": 68, "symmetry": "Bg", "relative_intensity": null, "raman_active": true, "kinetic_energy": "Sb 70%, Se 30%"}, {"frequency_cm-1": 69, "symmetry": "Ag", "relative_intensity": null, "raman_active": true, "kinetic_energy": "Sb 67%, Se 33%"}, {"frequency_cm-1": 71, "symmetry": "Bu (⊥ b)", "relative_intensity": 48, "raman_active": false, "kinetic_energy": "Se 54%, Sb 46%", "motion": "stretches Sb–Se"}, {"frequency_cm-1": 86, "symmetry": "Au (∥ b)", "relative_intensity": 100, "raman_active": false, "kinetic_energy": "Se 53%, Sb 47%", "motion": "stretches Sb–Se"}, {"frequency_cm-1": 90, "symmetry": "Ag", "relative_intensity": null, "raman_active": true, "kinetic_energy": "Se 52%, Sb 48%"}, {"frequency_cm-1": 91, "symmetry": "Bu (⊥ b)", "relative_intensity": 21, "raman_active": false, "kinetic_energy": "Se 65%, Sb 35%"}, {"frequency_cm-1": 99, "symmetry": "Bg", "relative_intensity": null, "raman_active": true, "kinetic_energy": "Se 74%, Sb 26%", "motion": "stretches Sb–Se"}, {"frequency_cm-1": 105, "symmetry": "Ag", "relative_intensity": null, "raman_active": true, "kinetic_energy": "Se 57%, Sb 43%"}, {"frequency_cm-1": 121, "symmetry": "Bu (⊥ b)", "relative_intensity": 3, "raman_active": false, "kinetic_energy": "Se 95%"}, {"frequency_cm-1": 124, "symmetry": "Au (∥ b)", "relative_intensity": 4, "raman_active": false, "kinetic_energy": "Se 83%, Sb 17%", "motion": "stretches Sb–Se"}, {"frequency_cm-1": 132, "symmetry": "Bg", "relative_intensity": null, "raman_active": true, "kinetic_energy": "Se 84%, Sb 16%", "motion": "stretches Sb–Se"}, {"frequency_cm-1": 135, "symmetry": "Ag", "relative_intensity": null, "raman_active": true, "kinetic_energy": "Se 95%"}, {"frequency_cm-1": 136, "symmetry": "Au (∥ b)", "relative_intensity": 4, "raman_active": false, "kinetic_energy": "Se 88%"}, {"frequency_cm-1": 137, "symmetry": "Bg", "relative_intensity": null, "raman_active": true, "kinetic_energy": "Se 96%"}, {"frequency_cm-1": 149, "symmetry": "Bu (⊥ b)", "relative_intensity": 0, "raman_active": false, "kinetic_energy": "Se 86%"}, {"frequency_cm-1": 157, "symmetry": "Ag", "relative_intensity": null, "raman_active": true, "kinetic_energy": "Se 92%", "motion": "stretches Sb–Se"}, {"frequency_cm-1": 180, "symmetry": "Bu (⊥ b)", "relative_intensity": 7, "raman_active": false, "kinetic_energy": "Se 64%, Sb 36%", "motion": "stretches Sb–Se"}, {"frequency_cm-1": 182, "symmetry": "Ag", "relative_intensity": null, "raman_active": true, "kinetic_energy": "Se 69%, Sb 31%"}, {"frequency_cm-1": 187, "symmetry": "Ag", "relative_intensity": null, "raman_active": true, "kinetic_energy": "Sb 52%, Se 48%", "motion": "stretches Sb–Se"}, {"frequency_cm-1": 194, "symmetry": "Bu (⊥ b)", "relative_intensity": 9, "raman_active": false, "kinetic_energy": "Se 51%, Sb 49%", "motion": "stretches Sb–Se"}, {"frequency_cm-1": 199, "symmetry": "Ag", "relative_intensity": null, "raman_active": true, "kinetic_energy": "Se 50%, Sb 50%", "motion": "stretches Sb–Se"}, {"frequency_cm-1": 209, "symmetry": "Bu (⊥ b)", "relative_intensity": 1, "raman_active": false, "kinetic_energy": "Se 52%, Sb 48%", "motion": "stretches Sb–Se"}]}, "ground_state": {"method": "r²SCAN+rVV10", "program": "dft", "energy_above_hull_meV_per_atom": 16, "magnetic_order": "none"}, "notes_on_the_results": {"notes": ["The Born charges, as means over directions and each element's atoms, are 4.89 for Sb and −3.26 for Se. A line's dipole needn't follow from the mean Born charges, since their principal values run from 1.64 to 7.59 for Sb and from −4.61 to −0.95 for Se.", "The remaining notes are on the crystal's structure and ground state.", "The crystal lies 16 meV per atom above another structure of this formula, a measured one (COD 1537807) in space group Pnma, whose strongest bonds, judged by their lengths, form chains."]}, "run_times": {"this_property": ["r²SCAN+rVV10 finite-difference Γ-point phonons with their ground state (10 atoms, 144 k-points): 2.5 min on 16 vCPUs (AMD EPYC).", "r²SCAN DFPT permittivity and Born charges with their ground state (10 atoms, 144 k-points, further k-points of its own for the field's response): 1.7 min on 16 vCPUs (AMD EPYC).", "Together these used 68 vCPU-minutes."]}}